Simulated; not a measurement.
{"formula": "CaPt2ZnSi", "space_group": "P4/nmm", "property": "relaxed structure and formation energy", "method": {"name": "r²SCAN", "program": "our DFT code", "known_error": "On alloys and other crystals with few anions or none in our tests, it missed measured formation enthalpies by 0.05 eV per atom and volumes by 1.5% on average. Its competing phases and elements may have used any of our builds. Put on one zero, their energies agreed within 0.13 meV per atom in nine of ten, but about one magnetic run in fifty ended in another state."}, "notes": ["A learned potential took the relaxation's first steps, and DFT finished it. No distortion of lower symmetry was looked for, except any that an order of spins or orbitals brings, so the crystal may be unstable against one.", "The values with spin–orbit coupling rest on a further run, with no atom moved. All the others leave it out. In our tests on six compounds, our DFT code and VASP differed by 0.01 eV per atom on average in the coupling's effect on the formation energy.", "The hull is built from a list of measured and predicted phases of these elements, in the same method. Most of those were relaxed by a learned potential and then loosely by DFT, which in a few left the potential's cell as it was.", "In our tests the cohesive energies of 22 transition metals missed by 0.4 eV per atom on average, and a compound carries its elements' errors in proportion.", "The states at the Fermi level are averaged over about 0.1 eV.", "A label such as Pt1 counts that element's sites, in the structure's order.", "The formation energy is relative to fcc Ca, fcc Pt, hcp Zn and diamond Si.", "Our list of phases has no other structure of this formula, so none was compared."], "caution": "Some of these results are doubtful; see the notes after them.", "structure": {"origin_choice": 2, "cell": {"a": 4.126, "c": 10.469}, "sites": [["Ca", "2c", 0.25, 0.25, 0.2517], ["Pt", "2a", 0.75, 0.25, 0], ["Pt", "2c", 0.25, 0.25, 0.6507], ["Zn", "2b", 0.75, 0.25, 0.5], ["Si", "2c", 0.25, 0.25, 0.874]], "relaxed_in": "r²SCAN", "before_relaxation": {"source": "a guess, made by putting other elements into another crystal's structure, and relaxing or resizing it with learned potentials", "space_group": "P4/nmm", "origin_choice": 2, "cell": {"a": 4.182, "c": 10.3}, "sites": [["Ca", "2c", 0.25, 0.25, 0.2511], ["Pt", "2a", 0.75, 0.25, 0], ["Pt", "2c", 0.25, 0.25, 0.6492], ["Zn", "2b", 0.75, 0.25, 0.5], ["Si", "2c", 0.25, 0.25, 0.8763]]}}, "values": {"formation_energy_eV_per_atom": -0.948, "energy_above_hull_meV_per_atom": 0, "cohesive_energy_eV_per_atom": 4.87, "band_gap_eV": 0.0, "states_at_fermi_level_per_eV_per_atom": 0.41, "unenhanced_sommerfeld_coefficient_mJ_per_K2_per_mol_of_atoms": 0.97, "density_g_per_cm3": 9.76, "volume_Å3_per_atom": 17.82, "magnetic_order": "none", "formation_energy_with_spin_orbit_eV_per_atom": -0.924, "band_gap_with_spin_orbit_eV": 0.0, "states_at_fermi_level_with_spin_orbit_per_eV_per_atom": 0.4, "dimensions_of_bonding": 3, "is_polar": false, "nearest_neighbours_Å": {"Pt–Si": 2.34, "Pt–Zn": 2.6, "Ca–Pt": 3.09}, "neighbours": {"Ca": "8 Pt (4 at 3.09 and 4 at 3.35 Å), 4 Si at 3.20 Å and 4 Zn at 3.32 Å", "Pt1": "4 Si at 2.45 Å, 4 Pt at 2.92 Å and 4 Ca at 3.35 Å", "Pt2": "1 Si at 2.34 Å, 4 Zn at 2.60 Å and 4 Ca at 3.09 Å", "Zn": "4 Pt at 2.60 Å, 4 Zn at 2.92 Å and 4 Ca at 3.32 Å [distorted cuboctahedron]", "Si": "5 Pt (1 at 2.34 and 4 at 2.45 Å) and 4 Ca at 3.20 Å"}, "shortest_distances_of_other_pairs_Å": {"Si–Si": 3.93}, "lowest_mixture_of_other_formulas": [{"formula": "Ca2Pt4ZnSi3", "space_group": "P-4m2", "share_of_atoms": 0.5, "formation_energy_eV_per_atom": -0.98, "structure_is_from": "Alexandria"}, {"formula": "CaPt2Zn3", "space_group": "P6/mmm", "share_of_atoms": 0.3, "formation_energy_eV_per_atom": -0.729, "structure_is_by_analogy": true}, {"formula": "CaPt2Si", "space_group": "Cmcm", "share_of_atoms": 0.2, "formation_energy_eV_per_atom": -1.082, "structure_is_from": "our own calculations"}], "energy_above_that_mixture_meV_per_atom": -23}, "notes_on_the_results": {"notes": ["In a separate calculation of its elastic constants at 0 K, a strain lowered the structure's energy, so it came out mechanically unstable. These values are for it undistorted.", "The relaxed crystal is itself among the listed phases, one built by analogy with a form of CaPt₂GaSi.", "No lower state came from starting with parallel or opposed spins."]}, "run_times": {"relaxation_and_ground_state": ["The learned potential PET-MAD, first guess at the structure, which DFT may not use (10 atoms): 12 s on 4 vCPUs (AMD EPYC).", "Our DFT code, r²SCAN single point, 9 runs (10 atoms): from 8 s (196 k-points, light settings) to 20 s (196 k-points, spin-polarised, light settings) on 4 vCPUs (AMD EPYC), summing to 2.0 min.", "Our DFT code, r²SCAN single point, 3 runs (20 atoms, spin-polarised, light settings): from 14 s (98 k-points) to 21 s (108 k-points) on 16 vCPUs (AMD EPYC), summing to 49 s.", "Our DFT code, r²SCAN relaxation (10 atoms, 200 k-points, 5 steps): 18 s on 4 vCPUs (AMD EPYC).", "Our DFT code, r²SCAN relaxation (10 atoms, 486 k-points, 5 steps): 14 s on 16 vCPUs (AMD EPYC).", "Our DFT code, r²SCAN single point with band energies (10 atoms, 256 k-points, bands at 126 k-points): 12 s on 16 vCPUs (AMD EPYC).", "Our DFT code, r²SCAN single point with density of states (10 atoms, 147 k-points, 1,176-point k-mesh for the density of states): 18 s on 4 vCPUs (AMD EPYC).", "Our DFT code, r²SCAN+SOC single point with density of states (10 atoms, 147 k-points, 1,176-point k-mesh for the density of states): 27 s on 16 vCPUs (AMD EPYC).", "Together these used 39 vCPU-minutes."]}}